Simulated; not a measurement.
{"formula": "Zr4GaC3", "space_group": "P6_3/mmc", "property": "Raman spectrum", "method": {"name": "harmonic modes at Γ, from force constants by perturbation theory in r²SCAN", "program": "The DFT code, with our own scripts for the modes and their symmetries", "known_error": "In our tests on 8 metals, half of 23 measured Raman lines were met within 2.1%, but three were 13 to 15% off."}, "notes": ["Only a few kinds of bond are examined in naming a mode's motion, so it may also stretch others.", "The lines' areas aren't calculated.", "The k-points can move a metal's low modes far: in our tests a denser mesh raised one by half in one metal, and made a large imaginary one real in another.", "Wavevectors q are in the reciprocal axes of the conventional cell."], "caution": "Some of these results are doubtful; see the notes after them.", "values": {"lines_allowed_by_symmetry": 10, "strongest_line_cm-1": null, "strongest_line_percent_of_area": null, "strongest_line_efficiency_1e-9_per_cm_per_sr": null, "total_efficiency_1e-9_per_cm_per_sr": null, "lines": [{"frequency_cm-1": 69, "symmetry": "E2g", "kinetic_energy_and_motion": "Ga 50%, Zr 47%"}, {"frequency_cm-1": 103, "symmetry": "E1g", "kinetic_energy_and_motion": "Zr 94%"}, {"frequency_cm-1": 121, "symmetry": "E2g", "kinetic_energy_and_motion": "Ga 50%, Zr 48%"}, {"frequency_cm-1": 158, "symmetry": "A1g", "kinetic_energy_and_motion": "Zr 95%"}, {"frequency_cm-1": 188, "symmetry": "E2g", "kinetic_energy_and_motion": "Zr 100%"}, {"frequency_cm-1": 188, "symmetry": "E1g", "kinetic_energy_and_motion": "Zr 100%"}, {"frequency_cm-1": 310, "symmetry": "A1g", "kinetic_energy_and_motion": "Zr 100%"}, {"frequency_cm-1": 517, "symmetry": "E2g", "kinetic_energy_and_motion": "C 94%; stretches Zr–C"}, {"frequency_cm-1": 518, "symmetry": "E1g", "kinetic_energy_and_motion": "C 94%; stretches Zr–C"}, {"frequency_cm-1": 557, "symmetry": "A1g", "kinetic_energy_and_motion": "C 95%; stretches Zr–C"}], "optical_modes_by_where_symmetry_allows_them": {"Raman": "3A1g + 3E1g + 4E2g", "infrared": "4A2u + 4E1u", "neither Raman nor infrared": "4B1g + 4B2u + 4E2u"}}, "structure": {"cell": {"a": 3.348, "c": 24.834}, "sites": [["Zr", "4e", 0, 0, 0.159], ["Zr", "4f", "1/3", "2/3", 0.0529], ["Ga", "2c", "1/3", "2/3", 0.25], ["C", "2a", 0, 0, 0], ["C", "4f", "1/3", "2/3", 0.612]], "relaxed_in": "r²SCAN", "starting_structure": "a calculated one, made by putting other elements into a structure from the Materials Project or the Crystallography Open Database and relaxing it with the learned potential PET-OMat"}, "ground_state": {"method": "r²SCAN", "program": "dft", "energy_above_hull_meV_per_atom": 0, "magnetic_order": "none"}, "notes_on_the_results": {"notes": ["In r²SCAN the crystal has no gap, so any laser would be in resonance.", "Its harmonic spectrum, by frozen waves, leaves it unsettled whether any mode is imaginary. The lowest came out at 12i cm⁻¹ at q = (1/2, 0, 1/4)."]}, "run_times": {"this_property": ["r²SCAN DFPT Γ-point phonons with their ground state (16 atoms, 450 k-points): 18 min on 16 vCPUs (Intel Xeon)."]}}